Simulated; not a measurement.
{"formula": "MnCr2Se4", "space_group": "C2/m", "property": "electric field gradients and quadrupole couplings", "method": {"name": "r²SCAN", "program": "dft", "known_error": "In our tests on 74 crystals, none a known magnet or with a U, 83 quadrupole couplings lay typically 10% from the measured ones, but small ones can be far off, and in four salts with nearly degenerate d orbitals Fe's Mössbauer splittings were mostly 1.6 to 3 times too large."}, "notes": ["The gradients are for atoms at rest. Vzz is the tensor's principal value of largest size. A coupling is the size of eQVzz/h, for the isotope's tabulated quadrupole moment Q (Stone, IAEA, INDC(NDS)-0833, 2021). A site's number counts its element's sites in the structure's order.", "The remaining notes are on the crystal's structure and ground state.", "A real form can lie above another if it is made at high pressure or temperature. DFT can also misrank two forms, as r²SCAN puts rutile above anatase, and hcp Co above bcc.", "r²SCAN can choose the wrong magnetic order, or give one to a crystal that really has none."], "caution": "The crystal's structure or ground state is in some doubt; see the notes after the results.", "structure": {"cell": {"a": 13.728, "b": 3.69, "c": 6.399, "beta": 117.77}, "sites": [["Mn", "2a", 0, 0, 0], ["Cr", "4i", 0.2565, 0, 0.2681], ["Se", "4i", 0.132, 0, 0.461], ["Se", "4i", 0.3635, 0, 0.0272]], "relaxed_in": "r²SCAN", "starting_structure": "a calculated one from the Materials Project"}, "values": {"sites": {"Mn": {"Vzz_1e21_V_per_m2": -1.42, "asymmetry": 0.62, "Vzz_axis": "at 38° to its shortest bond (to Se)", "isotope": "55Mn", "quadrupole_coupling_size_MHz": 11.3, "highest_NQR_line_MHz": 3.19}, "Cr": {"Vzz_1e21_V_per_m2": 0.83, "asymmetry": 0.38, "isotope": "53Cr", "quadrupole_coupling_size_MHz": 3.0, "highest_NQR_line_MHz": 1.54}, "Se1": {"Vzz_1e21_V_per_m2": 4.55, "asymmetry": 0.68}, "Se2": {"Vzz_1e21_V_per_m2": -4.68, "asymmetry": 0.76}}}, "ground_state": {"method": "r²SCAN", "program": "dft", "energy_above_hull_meV_per_atom": 27, "magnetic_order": "antiferromagnetic"}, "notes_on_the_results": {"notes": ["By Löwdin's projections, Mn's d orbitals hold 5.38 electrons, and dxy + dx²−y² − (dxz + dyz)/2 − dz² is −0.03, with z along the axis of Vzz. These counts move charge from anions to cations, so they compare only between sites with like neighbours, and to about 0.03 electron. A positive imbalance makes Vzz more positive, but uneven p orbitals, which aren't counted, often outweigh it.", "The gradients are those of the magnetic state, whose order, uneven filling of the orbitals or slight distortion can give a site a gradient or an asymmetry that the structure's symmetry forbids. Where it makes a site's atoms differ, the largest is given. Vzz runs from −0.66 to +0.83 at Cr, from +2.97 to +4.55 at Se1 and from −4.68 to −3.38 at Se2. An NQR line leaves out the hyperfine field of that order, which would split it.", "The remaining notes are on the crystal's structure and ground state.", "The crystal lies 27 meV per atom above another structure of this formula, one built by analogy with a form of MnCr₂S₄, in space group Fd-3m.", "A non-collinear magnetic order, of which none was calculated, is likely to be lower.", "In its magnetic order, a distortion shifts atoms by up to 0.03 Å, which is averaged out in the structure that is given.", "Without a U, the gap in r²SCAN of a compound with moments on an open d shell can be several times too narrow."]}, "run_times": {"this_property": ["r²SCAN single point with electric field gradients (14 atoms, 180 k-points, spin-polarised): 82 s on 16 vCPUs (AMD EPYC).", "r²SCAN single point (14 atoms, 180 k-points, spin-polarised): 1.9 min on 16 vCPUs (AMD EPYC).", "Together these used 52 vCPU-minutes."]}}